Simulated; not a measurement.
{"formula": "Ba2LaWO6", "space_group": "P2_1/c", "property": "effective masses", "method": {"name": "r²SCAN+U without spin–orbit coupling or phonons, as the bare bands' conductivity masses, averaged over each edge's carriers at 300 K", "program": "The DFT code and BoltzTraP2 26.3.1"}, "notes": ["A carrier's mass is the harmonic mean over directions.", "The distance to the next band is the least at one k-point, among the states within 0.1 eV of the edge.", "A density-of-states mass is that of one band with both spins which would hold as many carriers.", "Spin–orbit coupling on its heavy atoms can change the masses markedly.", "The moments are held in their order, which a real crystal may have lost at 300 K. Another order, even of nearly the same energy, can halve or double a heavy mass.", "These masses can depend strongly on the U, and with the same U two codes differed by a quarter in one of our tests. Real carriers in such a crystal may hop as small polarons, which are left out.", "Coordinates of k are in the reciprocal axes of the conventional cell.", "The remaining notes are on the crystal's structure and ground state.", "The gap in r²SCAN+U may be too narrow, but a U on Mo or W can also open a gap in a crystal that is really a metal.", "The magnetic orders were compared without spin–orbit coupling, which is strong on W, and can change which is lowest.", "r²SCAN+U can choose the wrong magnetic order, or give one to a crystal that really has none.", "A U can give moments to a compound with one d electron that really has none, as it does the metal SrVO₃, and VO₂, whose ions really pair."], "caution": "Some of these results are doubtful; see the notes after them.", "values": {"electron_mass_mₑ": 0.98, "electron_masses_by_direction_mₑ": {"at 5° from the normal to the ab plane": 8.0, "across that direction": 0.68}, "electron_density_of_states_mass_mₑ": 0.9, "effective_density_of_conduction_states_at_300_K_per_cm3": 2.1e+19, "conduction_bottom_at": "Γ", "distance_to_the_next_conduction_band_of_its_spin_eV": 0.0, "distance_to_the_conduction_bottom_of_the_other_spin_eV": 0.33, "hole_mass_mₑ": 4.6, "hole_masses_by_direction_mₑ": {"at 2° from the normal to the ab plane": 2.8, "at 2° from a": 6.0, "along b": 7.8}, "hole_density_of_states_mass_mₑ": 6.2, "effective_density_of_valence_states_at_300_K_per_cm3": 3.9e+20, "valence_top_at": "zone-boundary point k = (0, 0.5, 0.5)", "distance_to_the_next_valence_band_of_its_spin_eV": 0.0, "distance_to_the_valence_top_of_the_other_spin_eV": 2.4}, "structure": {"cell": {"a": 6.111, "b": 6.064, "c": 10.619, "beta": 125.26}, "sites": [["Ba", "4e", 0.2509, 0.0166, 0.7491], ["La", "2a", 0, 0, 0], ["W", "2d", 0.5, 0, 0.5], ["O", "4e", 0.2131, 0.0078, 0.2703], ["O", "4e", 0.274, 0.7042, 0.0306], ["O", "4e", 0.3369, 0.2481, 0.5302]], "relaxed_in": "r²SCAN+U (U = 3 eV on W)", "starting_structure": "a calculated one from the Alexandria database"}, "ground_state": {"method": "r²SCAN+U", "program": "dft", "energy_above_hull_meV_per_atom": 32, "magnetic_order": "ferromagnetic", "kind_of_order_is_decided_in_this_method": false}, "notes_on_the_results": {"notes": ["Two bands of one spin meet at the valence top.", "The remaining notes are on the crystal's structure and ground state.", "The lowest calculated mixture of competing phases rests on the fitted energy of W, with which that metal's compounds are usually off by 0.1 eV for each of its atoms, and seldom by over 0.3. Alloys and other metal-rich compounds of W are left out in r²SCAN+U, and one of them might lower the mixture.", "The magnetic order is undecided, since the lowest states are too close to rank with confidence.", "The gap depends on the order: in r²SCAN+U and on the same k-points, another state, with opposed spins and no net moment, has a gap that is 0.21 eV wider."], "on_the_method": {"known_error": "We have no test on magnets or on bands as narrow as its holes', whose masses depend strongly on the functional and the U, and whose real carriers often hop as small polarons."}}, "run_times": {"this_property": ["r²SCAN+U single point with band energies, 7 runs (20 atoms, 108 k-points, spin-polarised): from 21 s (bands at 1 k-point) to 88 s (bands at 320 k-points) on 16 vCPUs (AMD EPYC), summing to 5.9 min.", "BoltzTraP2, band interpolation and Boltzmann transport (20 atoms, 6 bands, 624 irreducible k-points): 19 s on 4 vCPUs (AMD EPYC).", "Together these used 96 vCPU-minutes."]}}